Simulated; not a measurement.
{"formula": "Ba5MgGa2", "space_group": "I4/mcm", "property": "Bader charges", "method": {"name": "r²SCAN, with Bader's analysis of the density", "program": "our DFT code", "known_error": "In our tests on over 100 crystals, our DFT code's and VASP's mean charges of an element differed by 0.01 e in the median, and by about 0.3 e at most, in perchlorates, where our DFT code's match a calculation with all the electrons."}, "notes": ["Sites are numbered by element in the order of the structure's list, and are given only where an element's atoms differ by 0.05 e or more.", "A range is over the atoms of one site, which the magnetic order or its distortion makes unlike.", "A Bader charge is not an oxidation state: in a salt it's usually smaller, and in an alloy it also counts how the atoms share the space.", "Our own script averages the atoms' charges, and gives any maximum of the density on a bond between two like atoms of a non-metal or metalloid to those atoms.", "Electrons between the atoms, as in an electride, count as an atom's unless the density has a maximum there."], "caution": "The crystal's structure or ground state is in some doubt; see the notes after the results.", "structure": {"cell": {"a": 8.886, "c": 18.028}, "sites": [["Ba", "4c", 0, 0, 0], ["Ba", "16l", 0.1766, 0.6766, 0.1351], ["Mg", "4a", 0, 0, 0.25], ["Ga", "8h", 0.3991, 0.8991, 0]], "relaxed_in": "r²SCAN", "starting_structure": "a calculated one from the Alexandria database"}, "values": {"mean_charges_e": {"Ba": 0.93, "Mg": -1.71, "Ga": -1.48}, "charges_of_unlike_sites_e": {"Ba1": 0.9, "Ba2": {"from": 0.91, "to": 0.96}}, "mean_basin_volumes_Å3": {"Ba": 39.6, "Mg": 70.8, "Ga": 43.4}}, "ground_state": {"method": "r²SCAN", "program": "our DFT code", "energy_above_hull_meV_per_atom": 20, "magnetic_order": "ferromagnetic", "kind_of_order_is_decided_in_this_method": false}, "notes_on_the_results": {"notes": ["The remaining notes are on the crystal's structure and ground state.", "The magnetic order is undecided, since the runs disagree on how the lowest states rank. DFT often gives a metal weak moments that the real one lacks, so this one's may not be real.", "In its magnetic order, a distortion strains the crystal by up to 0.3% and shifts atoms by up to 0.03 Å, which is averaged out in the structure that is given."]}, "run_times": {"this_property": ["Our DFT code, r²SCAN single point with Bader charges, with its SCF unconverged (32 atoms, 64 k-points, spin-polarised): 20 min on 16 vCPUs (AMD EPYC).", "Our DFT code, r²SCAN single point with Bader charges (32 atoms, 64 k-points, spin-polarised): 51 min on 32 vCPUs (Intel Xeon).", "Together these used 33 vCPU-hours."]}}